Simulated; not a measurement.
{"formula": "SnGe2Se3", "space_group": "P2_1/m", "property": "orbital make-up of the electronic states", "method": {"name": "r²SCAN+rVV10, with Löwdin's projections of the states", "program": "our DFT code", "known_error": "In our tests on 61 crystals, our DFT code and VASP agreed within 0.05 eV on a centre and 1 point on a share nine times in ten, but another choice of orbitals often changes a share by 10 to 60% of itself, and typically moves a centre by 0.1 eV, or by 0.3 for an early metal's d and 0.7 for a metal's p."}, "notes": ["Our DFT code projects the states on free atoms' orbitals, made orthogonal by Löwdin's method, and our own script averages over energy, so counts and shares are approximate.", "A shell's centre is the mean energy of the middle 80% of its filled states, over all its element's atoms, and its marks are the means around their 10% and 90% points. Its count includes its share of the bonds, so a formally empty shell has one too.", "Energies are from the valence-band top, and states are counted down to −17 eV. A shell may have gaps between its marks, so its centre is a mean and needn't be a level. Weight in a distant band can pull a mark far out, and the centre too.", "The shares of the highest filled and the lowest empty state are means over any states that are degenerate with them. Those within 0.3 eV can differ, since a flatter band nearby can outweigh that state.", "The rest of the states lies in shells that aren't named, such as most elements' outer s, or in no orbital, as between the atoms.", "These states are calculated without spin–orbit coupling, which would split Se 4p and Sn 5p."], "caution": "The crystal's structure or ground state is in some doubt; see the notes after the results.", "values": {"filled_shells": {"Sn 5s": {"electrons_per_atom": 1.8, "centre_eV": -6.0, "lower_mark_eV": -9.7, "upper_mark_eV": -1.1}, "Sn 5p": {"electrons_per_atom": 1.8, "centre_eV": null, "lower_mark_eV": null, "upper_mark_eV": -1.3}, "Ge 4s": {"electrons_per_atom": 1.8, "centre_eV": -7.18, "lower_mark_eV": -11.1, "upper_mark_eV": -1.4}, "Ge 4p": {"electrons_per_atom": 2.0, "centre_eV": null, "lower_mark_eV": null, "upper_mark_eV": -1.4}, "Se 4p": {"electrons_per_atom": 4.4, "centre_eV": -3.22, "lower_mark_eV": -7.0, "upper_mark_eV": -1.1}}, "shares_within_0.3_eV_of_the_valence_band_top_percent": {"Se 4p": 61, "Ge 4s": 15, "Sn 5s": 12, "Sn 5p": 5, "Ge 4p": 5, "the rest": 3}, "shares_within_0.3_eV_of_the_conduction_band_bottom_percent": {"Ge 4p": 43, "Sn 5p": 23, "Se 4p": 13, "Ge 4s": 3, "Sn 5s": 1, "the rest": 17}, "shares_of_the_highest_filled_state_percent": {"Se 4p": 58, "Ge 4s": 16, "Sn 5s": 16, "Sn 5p": 4, "Ge 4p": 4, "the rest": 2}, "shares_of_the_lowest_empty_state_percent": {"Ge 4p": 45, "Sn 5p": 26, "Se 4p": 8, "Ge 4s": 2, "Sn 5s": 1, "the rest": 18}}, "structure": {"cell": {"a": 5.994, "b": 3.923, "c": 12.613, "beta": 81.78}, "sites": [["Sn", "2e", 0.0929, 0.25, 0.2585], ["Ge", "2e", 0.3339, 0.25, 0.9156], ["Ge", "2e", 0.3001, 0.25, 0.5908], ["Se", "2e", 0.5659, 0.25, 0.2195], ["Se", "2e", 0.7288, 0.25, 0.5422], ["Se", "2e", 0.9146, 0.25, 0.8932]], "relaxed_in": "r²SCAN+rVV10", "starting_structure": "a calculated one from the Alexandria database"}, "ground_state": {"method": "r²SCAN+rVV10", "program": "our DFT code", "energy_above_hull_meV_per_atom": 42, "magnetic_order": "none"}, "notes_on_the_results": {"notes": ["Part of Sn 5p lies far down, among the s bands, which pull its lower mark down to −12.7 eV, and can pull its centre too, which comes out at −4.24 eV, so neither is given as a value.", "Part of Ge 4p lies far down, among the s bands, which pull its lower mark down to −12.3 eV, and can pull its centre too, which comes out at −4.16 eV, so neither is given as a value.", "The remaining notes are on the crystal's structure and ground state.", "The crystal's relaxation moved far from the starting structure.", "At its size, the gap in r²SCAN+rVV10 is typically 20 to 40% too narrow, by our tests, and can be under half the real one."]}, "run_times": {"this_property": ["Our DFT code, r²SCAN+rVV10 single point with density of states (12 atoms, 120 k-points, 700-point k-mesh for the density of states): 26 s on 16 vCPUs (AMD EPYC)."]}}